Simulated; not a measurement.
{"formula": "LaOBr", "space_group": "P4/nmm", "property": "infrared spectrum", "method": {"name": "r²SCAN, from the harmonic vibrations at Γ and the Born charges", "program": "dft", "known_error": "In our tests of r²SCAN on 200 measured infrared and Raman lines of 41 crystals, half of the frequencies were within 1.6% and nine in ten within 7%, soft ones worst, but no intensity was compared with a measurement."}, "notes": ["By symmetry, the optical modes are 2A1g + B1g + 3Eg, seen in Raman spectra alone; and 2A2u + 2Eu, seen in infrared spectra alone.", "Only a few kinds of bond are examined in naming a mode's motion, so it may also stretch others.", "The lines are at their harmonic, transverse frequencies. Stability away from Γ wasn't calculated. Intensities are areas, averaged over directions and for a mole of the formula as it's written. A relative one has the largest as 100, and is null where symmetry forbids the line. Brackets give the direction of the field that is absorbed. Only the main shares of the kinetic energy are given.", "The remaining notes are on the crystal's structure and ground state.", "The gap in r²SCAN is typically 20 to 30% too narrow, by our tests."], "structure": {"origin_choice": 2, "cell": {"a": 4.142, "c": 7.647}, "sites": [["La", "2c", 0.25, 0.25, 0.1572], ["O", "2a", 0.75, 0.25, 0], ["Br", "2c", 0.25, 0.25, 0.6427]], "relaxed_in": "r²SCAN", "starting_structure": "a measured one from the Crystallography Open Database"}, "values": {"infrared_active_lines": 4, "strongest_line_cm-1": 287, "its_intensity_km_per_mol": 1336, "total_intensity_km_per_mol": 1892, "highest_polar_longitudinal_frequency_cm-1": 528, "lines": [{"frequency_cm-1": 90, "symmetry": "Eu (⊥ c)", "relative_intensity": 9, "raman_active": false, "kinetic_energy": "Br 66%, La 33%"}, {"frequency_cm-1": 97, "symmetry": "A2u (∥ c)", "relative_intensity": 5, "raman_active": false, "kinetic_energy": "Br 65%, La 35%"}, {"frequency_cm-1": 100, "symmetry": "Eg", "relative_intensity": null, "raman_active": true, "kinetic_energy": "Br 74%, La 26%"}, {"frequency_cm-1": 117, "symmetry": "A1g", "relative_intensity": null, "raman_active": true, "kinetic_energy": "Br 90%"}, {"frequency_cm-1": 125, "symmetry": "Eg", "relative_intensity": null, "raman_active": true, "kinetic_energy": "La 74%, Br 26%"}, {"frequency_cm-1": 189, "symmetry": "A1g", "relative_intensity": null, "raman_active": true, "kinetic_energy": "La 90%"}, {"frequency_cm-1": 287, "symmetry": "Eu (⊥ c)", "relative_intensity": 100, "raman_active": false, "kinetic_energy": "O 92%", "motion": "stretches La–O"}, {"frequency_cm-1": 314, "symmetry": "B1g", "relative_intensity": null, "raman_active": true, "kinetic_energy": "O 100%", "motion": "stretches La–O"}, {"frequency_cm-1": 412, "symmetry": "Eg", "relative_intensity": null, "raman_active": true, "kinetic_energy": "O 100%", "motion": "stretches La–O"}, {"frequency_cm-1": 455, "symmetry": "A2u (∥ c)", "relative_intensity": 27, "raman_active": false, "kinetic_energy": "O 93%", "motion": "stretches La–O"}]}, "ground_state": {"method": "r²SCAN", "program": "dft", "energy_above_hull_meV_per_atom": 0, "magnetic_order": "none"}, "notes_on_the_results": {"notes": ["The Born charges, as means over directions and each element's atoms, are 4.17 for La, −2.80 for O and −1.37 for Br."]}, "run_times": {"this_property": ["r²SCAN DFPT Γ-point phonons, permittivity and Born charges with their ground state (6 atoms, 64 k-points, further k-points of its own for the field's response): 28 s on 4 vCPUs (Intel Xeon)."]}}